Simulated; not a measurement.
{"formula": "ScTi3Rh12", "space_group": "P4/mmm", "property": "relaxed structure and formation energy", "method": {"name": "r²SCAN", "program": "dft", "known_error": "On alloys and other crystals with few anions or none in our tests, it missed measured formation enthalpies by 0.05 eV per atom and volumes by 1.5% on average. Its competing phases and elements may have used any of our builds. Put on one zero, their energies agreed within 0.13 meV per atom in nine of ten, but about one magnetic run in fifty ended in another state."}, "notes": ["A learned potential took the relaxation's first steps, and DFT finished it. No distortion of lower symmetry was looked for, except any that an order of spins or orbitals brings, so the crystal may be unstable against one.", "The hull is built from a list of measured and predicted phases of these elements, in the same method. Most of those were relaxed by a learned potential and then loosely by DFT, which in a few left the potential's cell as it was.", "In our tests the cohesive energies of 22 transition metals missed by 0.4 eV per atom on average, and a compound carries its elements' errors in proportion.", "The states at the Fermi level are averaged over about 0.1 eV.", "A label such as Ti1 counts that element's sites, in the structure's order.", "The formation energy is relative to hcp Sc (ferromagnetic in r²SCAN, unlike the real metal; the moments lower that metal by about 40 meV per Sc atom), ω-Ti (lower in r²SCAN than its usual form) and fcc Rh.", "Our list of phases has no other structure of this formula, so none was compared."], "values": {"formation_energy_eV_per_atom": -0.662, "energy_above_hull_meV_per_atom": 3, "cohesive_energy_eV_per_atom": 5.87, "band_gap_eV": 0.0, "states_at_fermi_level_per_eV_per_atom": 0.95, "unenhanced_sommerfeld_coefficient_mJ_per_K2_per_mol_of_atoms": 2.24, "density_g_per_cm3": 10.43, "volume_Å3_per_atom": 14.16, "magnetic_order": "none", "dimensions_of_bonding": 3, "is_polar": false, "nearest_neighbours_Å": {"Ti–Rh": 2.67, "Rh–Rh": 2.68, "Sc–Rh": 2.71}, "neighbours": {"Sc": "12 Rh (4 at 2.71 and 8 at 2.78 Å) [cuboctahedron]", "Ti1 and Ti2": "12 Rh at 2.67 to 2.72 Å [cuboctahedron]", "Rh1": "4 Sc at 2.71 Å and 8 Rh at 2.78 Å [cuboctahedron]", "Rh2, Rh3 and Rh5": "8 Rh at 2.68 to 2.71 Å and 4 Ti at 2.70 to 2.72 Å [cuboctahedron]", "Rh4": "2 Ti at 2.67 Å, 8 Rh (2 at 2.68, 4 at 2.71 and 2 at 2.78 Å) and 2 Sc at 2.78 Å [cuboctahedron]"}, "shortest_distances_of_other_pairs_Å": {"Ti–Ti": 3.82, "Sc–Sc": 3.84, "Sc–Ti": 3.87}, "lowest_mixture_of_other_formulas": [{"formula": "TiRh3", "space_group": "Pm-3m", "share_of_atoms": 0.5, "formation_energy_eV_per_atom": -0.671, "structure_is_from": "the Materials Project"}, {"formula": "ScTiRh6", "space_group": "P4/mmm", "share_of_atoms": 0.5, "formation_energy_eV_per_atom": -0.658, "structure_is_by_analogy": true}], "energy_above_that_mixture_meV_per_atom": 3}, "structure": {"cell": {"a": 3.838, "c": 15.376}, "sites": [["Sc", "1a", 0, 0, 0], ["Ti", "1b", 0, 0, 0.5], ["Ti", "2g", 0, 0, 0.2515], ["Rh", "1c", 0.5, 0.5, 0], ["Rh", "1d", 0.5, 0.5, 0.5], ["Rh", "2h", 0.5, 0.5, 0.253], ["Rh", "4i", 0, 0.5, 0.1311], ["Rh", "4i", 0, 0.5, 0.3764]], "relaxed_in": "r²SCAN", "before_relaxation": {"source": "a guess, made by putting other elements into another crystal's structure, and relaxing or resizing it with learned potentials", "space_group": "P4/mmm", "cell": {"a": 3.846, "c": 15.387}, "sites": [["Sc", "1a", 0, 0, 0], ["Ti", "1b", 0, 0, 0.5], ["Ti", "2g", 0, 0, 0.2506], ["Rh", "1c", 0.5, 0.5, 0], ["Rh", "1d", 0.5, 0.5, 0.5], ["Rh", "2h", 0.5, 0.5, 0.2527], ["Rh", "4i", 0, 0.5, 0.1305], ["Rh", "4i", 0, 0.5, 0.3764]]}}, "notes_on_the_results": {"notes": ["The relaxed crystal is itself among the listed phases, one built by analogy with a form of ScTi₃Pd₁₂.", "No lower state came from starting with parallel or opposed spins."]}, "run_times": {"relaxation_and_ground_state": ["The learned potential PET-MAD, first guess at the structure, which DFT may not use (16 atoms): 11 s on 4 vCPUs (AMD EPYC).", "r²SCAN single point, 5 runs (16 atoms): from 14 s (36 k-points, spin-polarised) to 19 s (196 k-points, light settings) on 4 vCPUs, summing to 85 s.", "r²SCAN single point, 18 runs: from 6 s (16 atoms, 243 k-points, spin-polarised, light settings) to 48 s (32 atoms, 128 k-points, spin-polarised, light settings) on 16 vCPUs, summing to 4.2 min.", "r²SCAN relaxation, 2 runs (16 atoms): 11 s (196 k-points, 5 steps) and 19 s (864 k-points, 4 steps) on 16 vCPUs (AMD EPYC).", "r²SCAN single point with band energies (16 atoms, 200 k-points, bands at 111 k-points): 17 s on 16 vCPUs (AMD EPYC).", "Together these used 87 vCPU-minutes."]}}